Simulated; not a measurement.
{"material": "amorphous SiO₂/largely crystalline HfO₂ with an oxide layer of 50% Dy and 50% Ra, at 3.6×10¹⁴ cations/cm²", "family": "thinner and thicker dipole layers between amorphous silica and largely crystalline hafnia", "design": {"dopant": "Ra", "codopant": "Dy", "share": 50, "cations": 4}, "added_cations_1e14_per_cm2": {"Dy": 1.81, "Ra": 1.81}, "method": "Learned potentials made this structure. NEP89 quenched the two films, and PET-MAD relaxed them, and then, with every mass set to 25 u, melted the middle of the stack at 5000 K, held it at 3200 K for 4.5 ps, cooled it to 1400 K in 9 ps and then to 100 K, and relaxed it. r²SCAN in our DFT code at 500 eV (PAW, Γ point, dipole correction) then relaxed it for up to 12 steps, towards 0.12 eV/Å. Atoms tagged 0 stayed where the potentials put them, and those tagged 2 moved as one body. The undoped stacks' and crystalline oxides' values were calculated beforehand in our DFT code, with the same PAW files. A threshold shift is the vacuum step of a blank, which is the same stack with a layer of HfO₂, less this stack's. The learned potential is poor for open 4f shells, so it melted Y in place of Dy, and only the DFT relaxation tells the two apart. There Dy is trivalent, with its 4f electrons held in the core, so their levels are left out of the gap. The blank's layer has as many cations as this one. What HSE06 adds to the blank is taken from a blank with eight. No cell was tested for whether bonds still join the silica to the hafnia.", "check_against_measurements": "At this dose the method failed its check. With La, Al and Y, mean shifts from the blank were 0.165 V off, where predicting no shift gives 0.166, though the three came out in the measured order. From the stack with no layer, which wasn't the check's zero, they were 0.05 V off. The measured values were interpolated or scaled from other doses, and the other elements and quantities are unchecked at this one. Measured with Dy alone, in other stacks: about −0.25 V from a 1 nm cap, of which an unknown share reached the interface (Van Elshocht et al., Journal of Vacuum Science and Technology B 27, 209, 2009). No measured shift was compared for Ra.", "limits": "There is no silicon channel, gate metal or fixed charge, and the layer was put at the interface by hand. The potentials have no explicit long-range electrostatics. PET-MAD's energies favour large dipoles more than r²SCAN's do, so it probably exaggerates differences between layers. The slab's free faces can set its gap. The melt's height is fixed by an assumed volume for each oxide, which the added thickness mostly repeats.", "note": "This is one small glass. Its step scatters from glass to glass by 0.6 to 1.2 V, depending on the layer, so only the mean of many is a prediction. A state's shares are as our DFT code divides it among the atoms, and another division would give other shares.", "caution": "Some of these results are doubtful; see the notes after them.", "zero_of_the_shifts": "The blank only adds HfO₂ to HfO₂, which should shift nothing, yet its vacuum step lies 0.21 ± 0.05 V from that of the stack with no layer, for an unknown cause. So the zero of these shifts is unsure by about that much, and those from the blank were mostly more negative than the measured ones.", "threshold_shift_of_all_cells_V": {"mean": -0.518, "standard_error": 0.079, "cells": 128, "mean_from_the_stack_with_no_layer": -0.305}, "r2SCAN": {"vacuum_step_hafnia_less_silica_eV": -1.616, "slab_gap_eV": 4.107, "highest_filled_state_shares": {"O": 0.94, "Si": 0.05, "Hf": 0.0, "Dy": 0.0, "Ra": 0.01}, "lowest_empty_state_shares": {"O": 0.4, "Si": 0.0, "Hf": 0.6, "Dy": 0.0, "Ra": 0.0}, "threshold_shift_V": -0.701, "largest_force_left_eV_per_angstrom": 0.103, "dopants": {"Dy": {"effective_coordination_number": 5.15, "oxygen_bond_angstrom": 2.251, "share_of_its_oxygens_on_Si": 0.44, "share_of_its_oxygens_on_Hf": 0.56}, "Ra": {"effective_coordination_number": 6.21, "oxygen_bond_angstrom": 2.798, "share_of_its_oxygens_on_Si": 0.64, "share_of_its_oxygens_on_Hf": 0.43}}, "Si_O_Si_bridges": 45, "oxygens_on_one_Si": 6, "O_O_bonds": 0}, "structure_from_the_learned_potentials": {"cell_angstrom": [10.5, 10.5, 28.0], "elements": "O O Si O Si O O O O O Si Si O O O O O O O Si O O Si O O O O O Si O O O O Si O Si O Si O O Si O O O Si O O O Si O Si Si Si Si Si O O O O O O O O O Si Si Si Si O Si O Si Hf O O O Hf Hf O O O O O O Hf Hf O O O O O O O O O O O O O O O Hf Hf O O Hf Hf O O Hf Hf O O O Hf O O Hf Hf Hf O Hf O O O O O Hf O O Hf Hf O Hf O O O O Hf Hf O O Hf Hf O O O Dy Dy O Ra O Ra", "tags": "000100110111100000111011001101010000010101100100101111111100111110000000112212212121222121111221222222112111122221221122112121122211211112121112111111111", "positions_angstrom": [[3.497, 2.172, 6.235], [4.709, 10.22, 8.562], [0.591, 2.062, 8.597], [7.385, 2.528, 9.102], [2.102, 1.363, 6.245], [1.678, 7.81, 5.137], [0.921, 2.175, 10.195], [3.068, 3.483, 11.39], [9.574, 1.588, 8.253], [8.739, 0.665, 10.532], [6.934, 3.948, 9.652], [9.197, 5.31, 11.432], [5.655, 3.873, 10.62], [1.025, 2.388, 5.58], [9.637, 4.157, 6.328], [4.038, 8.484, 5.789], [7.383, 0.137, 8.204], [5.687, 0.768, 6.395], [4.556, 8.346, 10.655], [4.36, 4.533, 11.316], [9.997, 6.274, 10.369], [10.448, 8.305, 8.87], [4.632, 1.025, 9.56], [8.216, 4.399, 10.532], [1.365, 6.654, 7.518], [8.922, 6.267, 7.948], [7.959, 7.84, 9.867], [2.264, 7.734, 9.799], [2.509, 8.99, 5.895], [8.803, 9.036, 12.042], [2.26, 10.498, 5.37], [3.209, 1.064, 10.309], [4.19, 7.248, 8.166], [8.236, 1.189, 9.072], [9.948, 6.637, 5.602], [6.011, 10.142, 7.536], [7.526, 5.428, 5.908], [3.802, 7.243, 9.74], [5.747, 3.474, 6.31], [5.159, 2.199, 13.265], [4.978, 2.168, 6.849], [8.086, 6.428, 12.105], [10.111, 4.873, 12.615], [4.911, 2.234, 8.492], [9.001, 5.64, 6.457], [7.329, 0.66, 12.743], [5.216, 6.1, 6.27], [1.629, 1.094, 7.794], [1.007, 0.543, 13.707], [0.963, 3.523, 7.957], [4.851, 8.692, 12.198], [9.332, 7.178, 9.199], [5.753, 1.039, 12.396], [2.252, 2.072, 11.137], [7.792, 7.902, 11.476], [3.93, 5.774, 10.358], [4.746, 5.041, 12.787], [1.891, 1.481, 12.618], [6.573, 4.87, 8.363], [2.074, 9.091, 7.448], [4.805, 10.212, 12.661], [5.75, 1.064, 10.732], [9.997, 0.565, 13.014], [1.422, 6.769, 15.481], [8.727, 0.197, 12.084], [6.244, 4.941, 6.756], [4.938, 7.596, 6.798], [1.471, 7.997, 8.443], [6.199, 8.6, 7.07], [1.042, 6.544, 5.919], [1.518, 5.007, 5.635], [0.704, 3.779, 6.354], [9.94, 9.156, 18.752], [4.637, 2.52, 19.0], [6.396, 6.508, 21.048], [9.896, 3.985, 20.858], [6.364, 3.688, 18.753], [8.145, 5.393, 21.34], [8.141, 9.272, 22.794], [8.415, 7.884, 18.415], [6.395, 3.984, 20.856], [9.719, 2.417, 17.102], [2.895, 6.507, 21.049], [9.807, 10.365, 17.138], [4.645, 5.394, 21.34], [1.144, 0.145, 21.326], [8.148, 6.833, 22.86], [8.097, 5.106, 19.128], [9.894, 1.264, 21.04], [4.504, 6.418, 15.506], [9.902, 5.371, 17.225], [1.097, 1.343, 15.132], [4.649, 5.05, 19.205], [4.642, 9.273, 22.798], [4.645, 6.832, 22.863], [1.145, 5.079, 19.201], [6.392, 9.236, 20.844], [4.643, 4.019, 22.809], [9.895, 6.51, 21.038], [4.643, 1.577, 22.854], [9.895, 9.239, 20.842], [6.396, 7.982, 22.43], [4.681, 6.32, 17.551], [4.604, 10.369, 19.191], [2.895, 9.234, 20.844], [7.934, 6.243, 17.188], [9.838, 3.849, 18.699], [1.061, 2.618, 18.754], [2.897, 4.885, 17.227], [1.144, 5.393, 21.339], [9.895, 7.981, 22.425], [1.146, 4.019, 22.811], [1.144, 1.576, 22.856], [2.954, 2.12, 17.12], [2.895, 7.982, 22.431], [2.894, 1.26, 21.038], [0.943, 7.86, 18.563], [4.692, 1.041, 17.568], [9.895, 2.726, 22.438], [6.394, 2.726, 22.436], [6.306, 7.51, 17.235], [0.943, 1.26, 17.193], [8.143, 4.019, 22.812], [6.43, 10.292, 17.256], [2.893, 3.983, 20.855], [6.329, 4.96, 17.183], [4.681, 7.863, 19.049], [4.643, 0.144, 21.324], [1.14, 6.832, 22.86], [6.394, 1.26, 21.042], [8.088, 1.173, 17.612], [2.876, 3.585, 18.76], [8.144, 1.577, 22.858], [2.951, 8.992, 18.689], [1.245, 10.415, 18.998], [6.37, 2.254, 17.158], [1.54, 9.537, 13.958], [1.143, 9.272, 22.796], [1.312, 6.213, 17.411], [8.144, 0.147, 21.325], [8.125, 2.575, 19.041], [7.883, 6.496, 15.218], [6.456, 8.896, 18.696], [2.894, 2.726, 22.434], [4.155, 7.821, 13.335], [3.304, 9.999, 16.923], [8.149, 10.369, 19.211], [5.952, 6.419, 13.988], [3.005, 8.273, 15.194], [2.991, 7.48, 17.332], [10.102, 7.212, 13.923], [6.42, 8.162, 12.304], [3.302, 3.476, 14.515]]}, "structure_after_r2SCAN": {"cell_angstrom": [10.5, 10.5, 28.0], "elements": "O O Si O Si O O O O O Si Si O O O O O O O Si O O Si O O O O O Si O O O O Si O Si O Si O O Si O O O Si O O O Si O Si Si Si Si Si O O O O O O O O O Si Si Si Si O Si O Si Hf O O O Hf Hf O O O O O O Hf Hf O O O O O O O O O O O O O O O Hf Hf O O Hf Hf O O Hf Hf O O O Hf O O Hf Hf Hf O Hf O O O O O Hf O O Hf Hf O Hf O O O O Hf Hf O O Hf Hf O O O Dy Dy O Ra O Ra", "tags": "000100110111100000111011001101010000010101100100101111111100111110000000112212212121222121111221222222112111122221221122112121122211211112121112111111111", "positions_angstrom": [[3.497, 2.172, 6.235], [4.709, 10.22, 8.562], [0.591, 2.062, 8.597], [7.373, 2.515, 9.07], [2.102, 1.363, 6.245], [1.678, 7.81, 5.137], [0.914, 2.163, 10.186], [3.045, 3.476, 11.339], [9.574, 1.588, 8.253], [8.724, 0.663, 10.527], [6.917, 3.925, 9.632], [9.183, 5.266, 11.397], [5.627, 3.831, 10.577], [1.025, 2.388, 5.58], [9.637, 4.157, 6.328], [4.038, 8.484, 5.789], [7.383, 0.137, 8.204], [5.687, 0.768, 6.395], [4.557, 8.371, 10.597], [4.345, 4.505, 11.276], [9.98, 6.263, 10.358], [10.448, 8.305, 8.87], [4.644, 1.02, 9.553], [8.193, 4.373, 10.503], [1.365, 6.654, 7.518], [8.922, 6.267, 7.948], [7.95, 7.838, 9.826], [2.254, 7.719, 9.801], [2.509, 8.99, 5.895], [8.797, 9.016, 12.011], [2.26, 10.498, 5.37], [3.217, 1.054, 10.284], [4.19, 7.248, 8.166], [8.236, 1.189, 9.072], [9.948, 6.637, 5.602], [6.011, 10.142, 7.536], [7.526, 5.428, 5.908], [3.795, 7.24, 9.73], [5.747, 3.474, 6.31], [5.152, 2.191, 13.226], [4.978, 2.168, 6.849], [8.075, 6.402, 12.055], [10.097, 4.774, 12.548], [4.911, 2.234, 8.492], [9.001, 5.64, 6.457], [7.328, 0.626, 12.752], [5.216, 6.1, 6.27], [1.629, 1.094, 7.794], [1.021, 0.493, 13.618], [0.963, 3.523, 7.957], [4.86, 8.682, 12.143], [9.333, 7.178, 9.191], [5.755, 1.019, 12.39], [2.255, 2.057, 11.101], [7.795, 7.88, 11.431], [3.935, 5.774, 10.344], [4.74, 4.991, 12.74], [1.901, 1.439, 12.559], [6.573, 4.87, 8.363], [2.074, 9.091, 7.448], [4.82, 10.184, 12.657], [5.764, 1.027, 10.722], [9.995, 0.547, 12.976], [1.486, 6.66, 15.311], [8.719, 0.174, 12.068], [6.244, 4.941, 6.756], [4.938, 7.596, 6.798], [1.471, 7.997, 8.443], [6.199, 8.6, 7.07], [1.042, 6.544, 5.919], [1.518, 5.007, 5.635], [0.704, 3.779, 6.354], [9.972, 9.059, 18.561], [4.688, 2.408, 18.814], [6.438, 6.385, 20.851], [9.938, 3.862, 20.661], [6.409, 3.58, 18.558], [8.188, 5.269, 21.143], [8.184, 9.149, 22.597], [8.466, 7.795, 18.198], [6.438, 3.86, 20.659], [9.761, 2.334, 16.93], [2.938, 6.384, 20.852], [9.857, 10.278, 16.958], [4.688, 5.27, 21.143], [1.186, 0.022, 21.129], [8.191, 6.71, 22.663], [8.133, 4.996, 18.947], [9.937, 1.141, 20.843], [4.532, 6.361, 15.363], [9.939, 5.269, 17.038], [1.127, 1.302, 15.024], [4.682, 4.932, 19.016], [4.685, 9.15, 22.601], [4.688, 6.709, 22.666], [1.196, 4.975, 19.013], [6.435, 9.113, 20.647], [4.686, 3.896, 22.612], [9.938, 6.387, 20.841], [4.686, 1.454, 22.658], [9.938, 9.116, 20.645], [6.439, 7.859, 22.233], [4.723, 6.228, 17.378], [4.647, 10.271, 18.992], [2.938, 9.11, 20.647], [7.972, 6.14, 16.988], [9.877, 3.755, 18.499], [1.095, 2.522, 18.598], [2.931, 4.777, 17.033], [1.187, 5.27, 21.142], [9.938, 7.857, 22.228], [1.188, 3.896, 22.614], [1.187, 1.453, 22.66], [2.985, 2.015, 16.972], [2.938, 7.859, 22.234], [2.937, 1.136, 20.841], [0.959, 7.772, 18.345], [4.735, 0.949, 17.375], [9.938, 2.603, 22.241], [6.437, 2.602, 22.239], [6.348, 7.411, 17.063], [0.981, 1.165, 17.054], [8.186, 3.896, 22.615], [6.471, 10.191, 17.053], [2.936, 3.86, 20.658], [6.375, 4.859, 16.997], [4.729, 7.771, 18.866], [4.686, 0.02, 21.127], [1.183, 6.708, 22.663], [6.437, 1.137, 20.845], [8.134, 1.086, 17.41], [2.919, 3.48, 18.564], [8.187, 1.454, 22.661], [2.991, 8.892, 18.504], [1.286, 10.312, 18.831], [6.419, 2.158, 16.979], [1.542, 9.484, 13.849], [1.186, 9.148, 22.6], [1.349, 6.111, 17.212], [8.187, 0.023, 21.128], [8.168, 2.467, 18.853], [7.905, 6.421, 15.055], [6.501, 8.806, 18.49], [2.937, 2.602, 22.237], [4.169, 7.764, 13.232], [3.345, 9.89, 16.739], [8.183, 10.272, 19.013], [5.984, 6.355, 13.86], [3.017, 8.187, 15.062], [3.021, 7.366, 17.196], [10.14, 7.205, 13.766], [6.418, 8.144, 12.23], [3.136, 3.488, 14.384]]}, "notes_on_the_results": {"known_limit": "Where our DFT code holds a lanthanide's 4f shell in the core, it uses pslibrary's PAW files with an added f projector. That projector was set by agreement with VASP, so a repeat in VASP isn't wholly independent. "}, "run_times": ["melt and quench of 2 cells with the learned potential PET-MAD, 64 runs (153 atoms): 2,595 to 5,361 s each on 4 vCPUs (AMD EPYC, Intel Xeon).", "r²SCAN relaxation in our DFT code, 128 runs (153 atoms): 208 to 2,687 s each on 16 vCPUs (AMD EPYC, Intel Xeon).", "HSE06 single point in our DFT code, 4 runs (153 atoms): 413 to 945 s each on 16 vCPUs (AMD EPYC, Intel Xeon)."]}